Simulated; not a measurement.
{"step": "CCHCHCHCHC* → 2 CHCHC*", "face": "Mo₃Si(110)", "about": "Part of a network of reactions for the thermal atomic layer deposition of Mo3Si on itself. The slab was cut from the crystal at rev-vdW-DF2's lattice (a = 4.891 Å), and is 6.7 Å thick, with its lowest 44% of atoms held and Si outermost. In rev-vdW-DF2 it had the lowest surface energy of 15 endings of 5 low-index faces that aren't polar, each in its smallest cell, at chemical potentials midway between those of the film's equilibria with its two neighbouring solids. In rev-vdW-DF2's tests of this slab with Cl, CO and an adatom, a finer k-mesh than the energies' moved an energy of adsorption by up to 0.008 eV (0.5%), a wider cell (where the site was the same) by 0.005 eV (0.3%), and more held layers by 0.05 eV (3.1%), where the percentages are of those energies' mean size.", "method": "Plane-wave PAW DFT in our DFT code. rev-vdW-DF2 made the structures and vibrations, from starts that learned potentials proposed, and r²SCAN+rVV10, optB88-vdW and RPBE are single points on those structures. optB88-vdW is close kin to rev-vdW-DF2, so their agreement shows little, and RPBE has no dispersion, so it binds large fragments too weakly. A star marks what is adsorbed. Each fragment is alone in its cell on a clean face, where a film that grows is crowded and rough. Energies are electronic, with no zero-point energy unless they say so. The slab is Mo48Si24, with its lowest 32 atoms held, in a cell of 1.35 nm² by 22.5 Å, with a dipole correction. Its k-mesh is 2×2 shifted for structures and 3×3 shifted for energies, which are extrapolated from a Gaussian smearing of 0.2 eV. Each energy had a search for lower electronic states. rev-vdW-DF2's also tested for a magnet, and the other methods have spin only where it found one. Wavenumbers are with the slab held still, so by the reduced mass the stretch of a bond to one of its atoms is too low, by up to about half where that atom is much the lighter. Reactants and products are each at their lowest found, and apart, from runs that aren't among those timed here. Atoms count as bonded within 1.22 times the sum of their covalent radii plus 0.1 Å, and hollows of different stacking aren't told apart.", "search": "The learned potential PET-MAD began 18 scans and 40 guesses with the bonds half made, and refined the lowest, which it also tried at 24 other places. Another learned potential climbed from 32 copies of the lowest tops. DFT tried 1 of the lowest paths, and a lower one may exist. Moves between sites and conformers are taken to be faster than the step. One calculator jumped between all these structures, which is the likely cause of any warning on its trajectory's energy.", "known_errors": ["Against 15 barriers of small molecules on Ru, Rh, Ir and NiAl, derived from measurements (three are those of functionals that match molecular beams, one of them RPBE), the mean absolute error was 0.41 eV (46% of the mean size) in rev-vdW-DF2, 0.50 (55%) in r²SCAN+rVV10, 0.35 (39%) in optB88-vdW and 0.16 (18%) in RPBE. On average rev-vdW-DF2 put the 7 from the gas 0.56 eV (77%) too low, the 5 splittings on the surface 0.29 eV (31%) too low and the 3 recombinations 0.28 eV (22%) too high. In rev-vdW-DF2, 29 differences between them of over 0.2 eV (0.87 on average) were 58% off, and 86% had the right sign. So rev-vdW-DF2 missed our pass mark (0.2 eV and 25%, with differences under 50% off and 85% right in sign). RPBE met it. Trends between faces are barely tested. No measured case had a halogen, a precursor or a large ligand, or was on Mo or a silicide.", "A random 162 steps were searched again on PET-MAD alone, about three times as hard and from another seed. In rev-vdW-DF2 its top was over 0.1 eV lower (about 14% of a typical barrier) in 24, and that much higher in 11. Only 10 of the lower ones were converged saddles that lead to the products, and those were at most 0.5 eV lower.", "As a test of the program alone, VASP made r²SCAN+rVV10 single points on the same structures for 1099 steps of smaller fragments without spin. Its barriers differed from our DFT code's by a mean 0.004 eV (0.6% of their mean size), and by at most 0.03."], "outcome": "The top is a saddle that was converged on DFT's forces, with a negative curvature along its mode. DFT relaxations from its two sides gave the structures before and after it. Those could stop at 0.05 eV/Å, so either may be a shelf and no true minimum.", "top_above_the_reactants_eV": {"rev-vdW-DF2": 1.14, "r²SCAN+rVV10": 1.13, "optB88-vdW": 1.05, "RPBE": 1.01, "range": "0.13 eV, 12% of their mean size (0.09 eV without RPBE)"}, "reaction_energy_eV": {"rev-vdW-DF2": -0.58, "r²SCAN+rVV10": -0.68, "optB88-vdW": -0.69, "RPBE": -0.74, "range": "0.16 eV, 24% of their mean size (0.11 eV without RPBE)", "signs": "agree"}, "rates": {"about": "By transition-state theory, at kT/h over the highest in free energy of the top and the two sides, with no tunnelling, diffusion or count of equivalent paths. Where two fragments meet, a constant is per site, and is to be multiplied by both coverages. The adsorbate's atoms vibrate harmonically on a rigid slab, with imaginary modes and those under 50 cm⁻¹ raised to that, which understates the entropy of what is loosely bound.", "°C": [200, 300, 400], "forward": {"rev-vdW-DF2_zero_point_change_to_the_top_eV": -0.05, "rev-vdW-DF2_prefactor_over_the_top_at_300_°C_per_s": "7.9e+12", "log10_rate_constant_per_s": {"rev-vdW-DF2": [1.2, 3.3, 4.8], "r²SCAN+rVV10": [1.3, 3.4, 4.8], "optB88-vdW": [2.2, 4.1, 5.5], "RPBE": [2.6, 4.5, 5.8], "range": [1.4, 1.2, 1.0], "range_without_RPBE": [1.0, 0.8, 0.7]}}, "backward": {"rev-vdW-DF2_zero_point_change_to_the_top_eV": -0.03, "rev-vdW-DF2_prefactor_over_the_top_at_300_°C_per_s": "6.2e+12", "log10_rate_constant_per_s": {"rev-vdW-DF2": [-5.3, -2.1, 0.1], "r²SCAN+rVV10": [-6.2, -2.9, -0.5], "optB88-vdW": [-5.5, -2.2, 0.0], "RPBE": [-5.5, -2.3, 0.0], "range": [0.9, 0.8, 0.6], "range_without_RPBE": [0.9, 0.8, 0.6]}}}, "in_rev-vdW-DF2": {"apart": {"CCHCHCHCHC*": "C to 3 Mo and 1 Si; C to 1 Mo (×3); C to 1 Si; C to 2 Mo and 1 Si", "CHCHC*": "C to 2 Mo and 1 Si; C to 1 Mo; C to 1 Mo and 1 Si"}, "along_the_path": {"before": {"eV_against_the_top_on_the_structures_mesh": -0.88, "parting_C4–C6_Å": 1.43, "bonded": "C to 2 Mo and 1 Si (×2); C to 1 Mo (×2); C to 1 Si (×2)"}, "top": {"eV_against_the_top_on_the_structures_mesh": 0.0, "parting_C4–C6_Å": 2.1, "bonded": "C to 2 Mo and 1 Si (×2); C to 1 Mo (×2); C to 1 Mo and 1 Si (×2)"}, "after": {"eV_against_the_top_on_the_structures_mesh": -0.69, "parting_C4–C6_Å": 2.98, "bonded": "C to 2 Mo and 1 Si (×2); C to 1 Mo (×2); C to 1 Mo and 1 Si (×2)"}}, "at_the_top": {"bonds_to_the_slab_Å": {"C1–Si(s)": [1.84], "C1–Mo(s)": [2.1, 2.31], "C2–Mo(s)": [2.33], "C4–Si(s)": [1.93], "C4–Mo(s)": [2.4], "C6–Si(s)": [1.93], "C6–Mo(s)": [2.4], "C8–Mo(s)": [2.33], "C10–Si(s)": [1.84], "C10–Mo(s)": [2.1, 2.31]}, "own_bonds_Å": {"C1–C2": 1.41, "C2–C4": 1.43, "C6–C8": 1.43, "C8–C10": 1.41}, "bader_charge_e": -3.49, "bader_charges_e": {"C1": -1.13, "C2": -0.09, "C4": -0.64, "C6": -0.64, "C8": -0.09, "C10": -1.13}, "work_function_eV": {"clean": 4.7, "with_it": 4.29}, "d_band_centre_of_the_bonded_atoms_when_clean_eV": -0.28, "largest_move_of_a_slab_atom_Å": 0.25, "wavenumbers_cm-1": "335i 201 269 278 347 373 416 432 465 466 503 520 693 693 778 783 839 883 1025 1043 1173 1176 1198 1220 1344 1349 3023 3025 3049 3054", "structure_Å": "C1 0.00 0.00 0.97; C2 0.40 1.06 1.81; H3 -0.22 1.46 2.63; C4 1.66 1.66 1.52; H5 2.01 2.54 2.09; C6 3.38 0.45 1.52; H7 4.08 1.07 2.09; C8 3.23 -0.94 1.81; H9 3.81 -1.39 2.63; C10 2.36 -1.67 0.97; Mo(s) 0.97 -1.13 -0.51; Mo(s) 0.18 1.87 -0.36; Si(s) -1.56 -0.32 0.04; Si(s) 2.65 1.24 -0.09; Mo(s) 4.07 -0.87 -0.36; Si(s) 2.57 -3.24 0.04"}}, "run_times": ["a search for a fragment's poses with the learned potential PET-MAD (82 atoms): 523 s on 16 vCPUs (AMD EPYC).", "a search for a step's saddles with the learned potential PET-MAD (82 atoms): 361 s on 16 vCPUs (AMD EPYC).", "rev-vdW-DF2 search for a saddle and its ends in our DFT code, with the learned potential PET-MAD choosing the steps (82 atoms): 1,513 s on 16 vCPUs (Intel Xeon).", "rev-vdW-DF2 relaxation of a slab in our DFT code (72 atoms): 31 s on 16 vCPUs (AMD EPYC).", "rev-vdW-DF2 single point on a slab in our DFT code, with a search for lower electronic states, 3 runs (72 to 82 atoms): 19 to 779 s each on 16 vCPUs (AMD EPYC, Intel Xeon).", "r²SCAN+rVV10 single point on a slab in our DFT code, with a search for lower electronic states, 2 runs (72 to 82 atoms): 95 to 128 s each on 16 vCPUs (AMD EPYC).", "optB88-vdW single point on a slab in our DFT code, with a search for lower electronic states, 2 runs (72 to 82 atoms): 30 to 73 s each on 16 vCPUs (AMD EPYC).", "RPBE single point on a slab in our DFT code, with a search for lower electronic states, 2 runs (72 to 82 atoms): 39 to 80 s each on 16 vCPUs (AMD EPYC).", "searches for saddles and their ends with a learned potential, and not DFT (82 atoms): 6 s on one shared H100.", "rev-vdW-DF2 force constants of an adsorbate by finite differences in our DFT code, 2 runs (82 atoms): 661 to 1,266 s each on 16 vCPUs (Intel Xeon)."]}